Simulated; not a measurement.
{"formula": "CsK2Sn2Br7", "space_group": "Imm2", "property": "spin–orbit splittings at the band edges", "method": {"name": "r²SCAN with spin–orbit coupling", "program": "dft", "known_error": "In our tests on 11 semiconductors with no atom heavier than tellurium, r²SCAN's split-off energies were typically 5% under the measured ones (in Carrier and Wei, arXiv:cond-mat/0403409), while its gaps are usually too narrow, and its spin splittings have had only one test against measurement (Sakano et al., arXiv:1205.3005)."}, "notes": ["The bands, and so the gap, were made self-consistent with spin–orbit coupling, with no atom moved.", "Coordinates of k are in the reciprocal axes of the conventional cell.", "The remaining notes are on the crystal's structure and ground state.", "The gap of a halide in r²SCAN+rVV10 is typically 25 to 35% too narrow, by our tests.", "With spin–orbit coupling a gap in r²SCAN+rVV10 is usually too narrow, so it needn't be nearer the real one than the gap without."], "caution": "The crystal's structure or ground state is in some doubt; see the notes after the results.", "values": {"r²SCAN_gap_without_the_coupling_eV": 1.96, "r²SCAN_gap_with_the_coupling_eV": 1.85, "valence_top_at": "zone-boundary point k = (0.5, 0.5, 0.5)", "conduction_bottom_at": "zone-boundary point k = (0.5, 0.5, 0.5)", "valence_spin_splitting_meV": 15, "conduction_spin_splitting_meV": 43}, "structure": {"cell": {"a": 6.079, "b": 23.143, "c": 6.325}, "sites": [["Cs", "2a", 0, 0, 0], ["K", "4d", 0, 0.2593, 0.5526], ["Sn", "4d", 0, 0.3805, 1.0008], ["Br", "2b", 0, 0.5, 0.9056], ["Br", "4d", 0, 0.1147, 0.5027], ["Br", "4d", 0, 0.2503, 1.0558], ["Br", "4d", 0, 0.3982, 0.418]], "relaxed_in": "r²SCAN+rVV10", "starting_structure": "a calculated one from the Alexandria database"}, "ground_state": {"method": "r²SCAN+rVV10", "program": "dft", "energy_above_hull_meV_per_atom": 49, "magnetic_order": "none"}, "notes_on_the_results": {"notes": ["Without the coupling, the conduction edge at the zone-boundary point k = (0.5, 0.5, 0.5) has three levels within 449 meV. With it, the second pair of levels there lies 347 meV higher than the first, and the third 539 meV higher. The closest fit to one threefold level has a split-off energy of 245 meV. That doesn't count as a value, since levels so far apart may be unrelated, and fit by chance.", "Without the coupling, the valence edge isn't a threefold level that lies clear of the other bands, so it gets no split-off energy.", "Spins at the valence edge: the band's two branches lie 15 meV apart, with their spins along [0 0 1]. The edge is a valley away from the k-points at which time reversal makes them meet, so it has no linear coefficient. Of such points the band comes nearest to the edge at the zone-boundary point k = (0.5, 0, 0.5), 6.9 meV lower, near which its branches part by 2αk, with α of 0.52 eV Å roughly along [1 0 0], 0.08 along [0 1 0], and next to nothing at right angles to both.", "Spins at the conduction edge: the band's two branches lie 43 meV apart, with their spins along [0 0 1]. The edge is a valley away from the k-points at which time reversal makes them meet, so it has no linear coefficient. Of such points the band comes nearest to the edge at the zone-boundary point k = (0.5, 0, 0.5), 23 meV higher, near which its branches part by 2αk, with α of 1.09 eV Å roughly along [1 0 0], 0.25 along [0 1 0], and next to nothing at right angles to both.", "The remaining notes are on the crystal's structure and ground state.", "The crystal's relaxation moved far from the starting structure."]}, "run_times": {"this_property": ["r²SCAN single point, 2 runs (12 atoms): 15 s (24 k-points) and 27 s (120 k-points) on 4 vCPUs (Intel Xeon).", "r²SCAN single point with band energies (12 atoms, 24 k-points, bands at 61 k-points): 7 s on 16 vCPUs (AMD EPYC).", "r²SCAN single point with band energies, 3 runs (12 atoms, 24 k-points): from 29 s (bands at 27 k-points) to 30 s (bands at 30 k-points) on 4 vCPUs (Intel Xeon), summing to 88 s.", "r²SCAN+SOC single point with band energies (12 atoms, 24 k-points, with a search for the band edges over many further k-points): 2.2 min on 16 vCPUs (Intel Xeon).", "Together these used 46 vCPU-minutes."]}}